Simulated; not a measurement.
{"formula": "CuBSe2", "space_group": "Pna2_1", "property": "point defect", "of": {"defect": "interstitial H"}, "method": {"name": "DD-RSH-CAM supercell at one k-point, with the atoms held where r²SCAN left them after a search in PBEsol, and corrected for its size", "program": "VASP 6.6.1, with our DFT code for the band gap and the permittivities, and pydefect 0.10.1 for the correction", "known_error": "Hydrogen's levels were 0.13 eV from measured ones on average in eight semiconductors."}, "notes": ["Charges from +1 to −1 were calculated, in a supercell of 64 atoms whose images lie 11.3 Å apart. There, at one mean-value k-point, away from Γ, VASP relaxed 13 defect structures with PBEsol, and then, with r²SCAN, the best at each charge that the defect held. A relaxation stops, often at its first step in the second functional, once it is predicted to gain under 4 meV more in the first or 8 meV in the second, and that gain is counted. One that runs out of steps may have up to 50 meV left. The size correction (after Kumagai and Oba) uses a static permittivity of 9.3 to 9.8 by axis.", "Only its likeliest places were calculated, so a lower one may have been missed. Only the nearest neighbours are listed, so longer bonds may be left out.", "The remaining notes are on the crystal's structure and ground state.", "r²SCAN puts Cu's and Ag's filled d levels too high, so such a compound's gap is typically 0.6 to 1.1 eV too narrow, and can close."], "caution": "Some of these results are doubtful; see the notes after them.", "structure": {"cell": {"a": 6.137, "b": 7.381, "c": 5.986}, "sites": [["Cu", "4a", 0.0876, 0.1257, 0], ["B", "4a", 0.0647, 0.6266, 0.0084], ["Se", "4a", 0.0577, 0.6044, 0.6558], ["Se", "4a", 0.1072, 0.144, 0.607]], "relaxed_in": "r²SCAN", "starting_structure": "a calculated one from the Alexandria database"}, "values": {"host_band_gap_eV": 2.87, "stable_charges": [1, -1], "transition_levels": [{"charges": "+1/-1", "above_valence_band_eV": 0.62, "below_conduction_band_eV": 2.25}]}, "ground_state": {"method": "r²SCAN", "program": "our DFT code", "energy_above_hull_meV_per_atom": 44, "magnetic_order": "none"}, "notes_on_the_results": {"notes": ["VASP then ran DD-RSH-CAM on three of the defect's structures and on the perfect cell, with the atoms held. Those are the states that were stable in r²SCAN or might become so, and the hybrid hasn't tested any other charge. The valence-band top is the perfect cell's highest level, moved by r²SCAN's step from its k-point to the true top, and the gap of 2.9 eV is DD-RSH-CAM's by our DFT code. DD-RSH-CAM's share of exact exchange falls from 100% at short range to 12% at long range, which is the inverse of the crystal's electronic permittivity, and is half way between at 0.4 Å. In our tests DD-RSH-CAM gives Cu₂O its measured gap, but makes those of CuCl, CuBr and CuI 0.5 to 0.8 eV too wide.", "As the Fermi level rises through the gap, the defect's charge goes from +1 to −1. (+1/−1) lies 0.62 eV above the valence-band top and 2.25 eV below the conduction-band bottom. It takes more than one electron at once (negative U), and there the charge 0 lies 0.55 eV higher by a hydrogen-like estimate.", "Counting from the valence-band top, the study from r²SCAN's energies, in HSE06's gap of 2.6 eV, has (+1/−1) at 0.46 eV. That puts (+1/−1) 2.14 eV below HSE06's conduction-band bottom.", "At a charge of +1, it has 1 Se at 1.54 Å and 1 Cu at 1.83 Å. At a charge of −1, it has 1 B at 1.19 Å, and one B atom has moved 1.1 Å towards it.", "Another form of this crystal is 2 meV per atom lower, so this one may be unstable to a distortion that this supercell can't hold."]}, "run_times": {"this_property": ["Our DFT code, r²SCAN DFPT permittivity and Born charges with their ground state (16 atoms, 72 k-points, further k-points of its own for the field's response): 61 s on 16 vCPUs (AMD EPYC).", "Our DFT code, RPA@r²SCAN dielectric matrix at one q-point with its ground state (16 atoms, 2 k-points, 1,131 empty bands, 150 eV screening cutoff): 30 s on 16 vCPUs (AMD EPYC).", "Our DFT code, DD-RSH-CAM single point (16 atoms, 32 k-points): 1.9 min on 16 vCPUs (AMD EPYC).", "Our DFT code, DD-RSH-CAM's screened stand-in single point with band energies (16 atoms, 32 k-points, bands at 4 k-points): 2.7 min on 16 vCPUs (AMD EPYC).", "Our DFT code, r²SCAN single point (16 atoms, 36 k-points): 13 s on 4 vCPUs (AMD EPYC).", "Our DFT code, HSE06 single point with band energies (16 atoms, 32 k-points, bands at 4 k-points): 2.3 min on 16 vCPUs (AMD EPYC).", "Our DFT code, r²SCAN single point with band energies (16 atoms, 64 k-points, bands at 4 k-points): 21 s on 4 vCPUs (AMD EPYC).", "Our DFT code, r²SCAN DFPT Γ-point phonons, permittivity and Born charges with their ground state (16 atoms, 72 k-points, further k-points of its own for the field's response): 2.1 min on 16 vCPUs (AMD EPYC).", "pydefect, finite-size charge corrections, 15 runs: 2 to 3 s each on 4 vCPUs (AMD EPYC), summing to 32 s.", "Its runs, timed or not, include those on the perfect crystal, and the semilocal search for the defect's structures."]}}